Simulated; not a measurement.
{"material": "Ti(0001) on VSi-ended V₃Si(001) (A15 structure)", "family": "metal films on silicides and a germanide", "design": {"metal": "Ti(0001)", "substrate": "V3Si(001):VSi"}, "interface": "Ti(0001) on VSi-ended V₃Si(001) (A15 structure)", "metal_structure": "hcp", "model": "A clean film on a clean face, at 0 K. It is strained to a common cell with at least six of its atoms to a layer, and never to a smaller one or a multiple of that, even where the two lattices match, so it usually meets the face at many different sites. The work of adhesion is the work to part them, or twice the metal's surface energy if that is less. The contact angle follows from it by the Young–Dupré equation.", "method": "r²SCAN+rVV10 with PAW at 450 eV, in the DFT code. The learned potential PET-MAD searched for the face's reconstruction and the film's placing, and DFT relaxed the lowest that it found, with the ceramic's lower half held and the film's outer layers rigid. There is no dipole correction. Each material's crystal and surface energy, and an insulator's band edges, were calculated once beforehand, and aren't among this design's timed runs.", "check_against_measurements": {"summary": "No measurement of wetting was found for these crystals, so the values are unchecked. On insulating oxides and halides, the same method's changes were 0.73 J/m² off, against 0.84 for predicting none.", "properties": {}}, "warnings": ["This face's ending names its highest atoms, or an ionic crystal's highest cation, which needn't make up its whole outer plane."], "work_of_adhesion_J_per_m2": 4.58, "work_to_part_J_per_m2": 4.58, "work_to_part_before_sides_relax_J_per_m2": 4.87, "work_to_part_by_PET_MAD_J_per_m2": 4.23, "given_back_as_sides_relax_J_per_m2": {"film": 0.16, "ceramic": 0.14}, "contact_angle_degrees": 25, "metal_surface_energy_J_per_m2": 2.4, "ceramic_surface_energy_mean_of_both_faces_J_per_m2": 2.97, "first_layer_above_highest_ceramic_atom_angstrom": 2.12, "first_layer_to_nearest_ceramic_atom": {"Ti–V": {"least_angstrom": 2.51, "mean_angstrom": 2.72, "film_atoms": 15, "film_atoms_near_the_least": 13, "near_means_within_angstrom": 0.35}, "Ti–Si": {"least_angstrom": 2.47, "mean_angstrom": 2.92, "film_atoms": 15, "film_atoms_near_the_least": 8, "near_means_within_angstrom": 0.35}}, "in_the_top_angstrom_of_a_cell_of_the_bare_face": "1 Si and 3 V", "area_angstrom2": 109.0, "film_principal_strains": [0.0084, -0.0297], "angle_as_laid_between_film_shortest_in_plane_bond_and_face_shortest_repeat_degrees": 12.5, "k_mesh": [3, 3, 1], "crystals": ["V₃Si is indexed in Pm-3n, with a = 4.668 Å, as DFT relaxed it. It started from the Crystallography Open Database's entry 2300555, which PET-MAD relaxed first."], "structure_relaxed_by_PET_MAD": {"cell_angstrom": [[4.668, 9.337, 0.0], [-9.337, 4.668, 0.0], [0.0, 0.0, 28.308]], "elements": ["V", "V", "V", "V", "V", "V", "V", "V", "V", "V", "Si", "Si", "Si", "Si", "Si", "V", "V", "V", "V", "V", "V", "V", "V", "V", "V", "V", "V", "V", "V", "V", "Si", "Si", "Si", "Si", "Si", "V", "V", "V", "V", "V", "V", "V", "V", "V", "V", "V", "V", "V", "V", "V", "Si", "Si", "Si", "Si", "Si", "V", "V", "V", "V", "V", "V", "V", "V", "V", "V", "V", "V", "V", "V", "V", "Si", "Si", "Si", "Si", "Si", "V", "V", "V", "V", "V", "Ti", "Ti", "Ti", "Ti", "Ti", "Ti", "Ti", "Ti", "Ti", "Ti", "Ti", "Ti", "Ti", "Ti", "Ti", "Ti", "Ti", "Ti", "Ti", "Ti", "Ti", "Ti", "Ti", "Ti", "Ti", "Ti", "Ti", "Ti", "Ti", "Ti", "Ti", "Ti", "Ti", "Ti", "Ti", "Ti", "Ti", "Ti", "Ti", "Ti", "Ti", "Ti", "Ti", "Ti", "Ti", "Ti", "Ti", "Ti", "Ti", "Ti", "Ti", "Ti", "Ti", "Ti", "Ti", "Ti", "Ti", "Ti", "Ti", "Ti"], "positions_angstrom": [[2.152, 10.52, 13.488], [-2.32, 5.781, 13.409], [-2.388, 10.517, 13.592], [-6.925, 5.887, 13.658], [2.509, 5.869, 13.482], [-2.165, 3.507, 13.502], [-2.374, 8.112, 13.463], [-7.037, 3.556, 13.61], [-6.958, 8.209, 13.578], [2.258, 8.22, 13.44], [-4.598, 4.603, 13.628], [-4.623, 9.232, 13.334], [4.576, 9.379, 13.583], [0.112, 4.764, 13.551], [-0.122, 9.365, 13.561], [-0.016, 11.664, 12.524], [-4.667, 6.91, 12.498], [-4.668, 11.684, 12.631], [0.02, 2.386, 12.616], [0.017, 7.04, 12.601], [-3.5, 4.661, 11.26], [-3.47, 9.34, 11.177], [-8.179, 4.675, 11.296], [1.187, 4.665, 11.253], [1.162, 9.342, 11.266], [-1.142, 4.672, 11.258], [-1.174, 9.349, 11.257], [-5.831, 4.663, 11.298], [-5.854, 9.33, 11.198], [3.503, 9.341, 11.257], [-2.324, 2.342, 11.241], [-2.322, 7.006, 11.215], [-2.346, 11.681, 11.294], [-7.011, 6.996, 11.29], [2.34, 7.005, 11.231], [-4.678, 2.338, 10.129], [-4.679, 6.998, 10.113], [-4.655, 11.679, 10.129], [0.016, 2.333, 10.143], [0.011, 7.003, 10.119], [-2.334, 1.167, 8.934], [-2.334, 5.836, 8.934], [-2.334, 10.504, 8.934], [-7.003, 5.836, 8.934], [2.334, 5.836, 8.934], [-2.334, 3.501, 8.934], [-2.334, 8.17, 8.934], [-7.003, 3.501, 8.934], [-7.003, 8.17, 8.934], [2.334, 8.17, 8.934], [-4.668, 4.668, 8.934], [-4.668, 9.337, 8.934], [0.0, 0.0, 8.934], [0.0, 4.668, 8.934], [0.0, 9.337, 8.934], [-0.0, 11.671, 7.685], [-4.668, 7.002, 7.685], [-4.668, 11.671, 7.685], [-0.0, 2.334, 7.685], [-0.0, 7.002, 7.685], [-3.548, 4.669, 6.643], [-3.548, 9.337, 6.643], [-8.217, 4.669, 6.643], [1.12, 4.669, 6.643], [1.12, 9.337, 6.643], [-1.12, 4.668, 6.643], [-1.12, 9.336, 6.643], [-5.788, 4.668, 6.643], [-5.788, 9.336, 6.643], [3.548, 9.336, 6.643], [-2.334, 2.334, 6.595], [-2.334, 7.002, 6.595], [-2.334, 11.671, 6.595], [-7.002, 7.002, 6.595], [2.334, 7.002, 6.595], [0.0, 11.671, 5.5], [-4.668, 7.002, 5.5], [-4.668, 11.671, 5.5], [0.0, 2.334, 5.5], [0.0, 7.002, 5.5], [-7.654, 10.179, 15.85], [-8.386, 12.965, 15.719], [-11.182, 13.64, 15.854], [-14.027, 14.253, 15.789], [-6.5, 15.038, 15.883], [-9.438, 15.961, 15.309], [-12.123, 16.335, 15.998], [-5.525, 12.305, 15.519], [-4.756, 17.19, 15.53], [-7.604, 17.984, 15.883], [-10.442, 18.618, 15.959], [-3.678, 14.564, 15.895], [-5.752, 20.046, 15.649], [-8.69, 20.785, 15.277], [-11.298, 21.404, 16.068], [-5.878, 10.706, 18.058], [-6.778, 13.43, 18.074], [-9.551, 14.21, 18.022], [-12.428, 14.723, 18.2], [-4.923, 15.733, 18.087], [-7.756, 16.291, 18.097], [-10.452, 16.895, 18.099], [-13.362, 17.56, 18.116], [-3.133, 17.903, 18.15], [-5.833, 18.475, 18.032], [-8.665, 19.2, 18.068], [-11.488, 19.697, 18.264], [-8.776, 11.4, 18.062], [-11.496, 11.907, 18.065], [-9.546, 21.919, 18.073], [-7.496, 10.168, 20.495], [-8.43, 12.969, 20.495], [-11.231, 13.591, 20.495], [-14.032, 14.214, 20.495], [-6.562, 15.147, 20.495], [-9.364, 15.77, 20.495], [-12.164, 16.392, 20.495], [-5.629, 12.346, 20.495], [-4.695, 17.326, 20.495], [-7.496, 17.948, 20.495], [-10.297, 18.571, 20.495], [-3.761, 14.525, 20.495], [-5.629, 20.127, 20.495], [-8.43, 20.749, 20.495], [-11.231, 21.372, 20.495], [-5.94, 10.686, 22.808], [-6.874, 13.487, 22.808], [-9.675, 14.11, 22.808], [-12.476, 14.732, 22.808], [-5.006, 15.666, 22.808], [-7.807, 16.288, 22.808], [-10.608, 16.911, 22.808], [-13.409, 17.533, 22.808], [-3.139, 17.845, 22.808], [-5.94, 18.467, 22.808], [-8.741, 19.09, 22.808], [-11.542, 19.712, 22.808], [-8.741, 11.309, 22.808], [-11.542, 11.931, 22.808], [-9.675, 21.89, 22.808]]}, "structure_relaxed_by_DFT": {"cell_angstrom": [[4.668, 9.337, 0.0], [-9.337, 4.668, 0.0], [0.0, 0.0, 28.308]], "elements": ["V", "V", "V", "V", "V", "V", "V", "V", "V", "V", "Si", "Si", "Si", "Si", "Si", "V", "V", "V", "V", "V", "V", "V", "V", "V", "V", "V", "V", "V", "V", "V", "Si", "Si", "Si", "Si", "Si", "V", "V", "V", "V", "V", "V", "V", "V", "V", "V", "V", "V", "V", "V", "V", "Si", "Si", "Si", "Si", "Si", "V", "V", "V", "V", "V", "V", "V", "V", "V", "V", "V", "V", "V", "V", "V", "Si", "Si", "Si", "Si", "Si", "V", "V", "V", "V", "V", "Ti", "Ti", "Ti", "Ti", "Ti", "Ti", "Ti", "Ti", "Ti", "Ti", "Ti", "Ti", "Ti", "Ti", "Ti", "Ti", "Ti", "Ti", "Ti", "Ti", "Ti", "Ti", "Ti", "Ti", "Ti", "Ti", "Ti", "Ti", "Ti", "Ti", "Ti", "Ti", "Ti", "Ti", "Ti", "Ti", "Ti", "Ti", "Ti", "Ti", "Ti", "Ti", "Ti", "Ti", "Ti", "Ti", "Ti", "Ti", "Ti", "Ti", "Ti", "Ti", "Ti", "Ti", "Ti", "Ti", "Ti", "Ti", "Ti", "Ti"], "positions_angstrom": [[2.241, 10.493, 13.479], [-2.322, 5.77, 13.407], [-2.38, 10.517, 13.589], [-6.94, 5.892, 13.641], [2.462, 5.87, 13.521], [-2.226, 3.455, 13.524], [-2.35, 8.086, 13.503], [-6.982, 3.529, 13.593], [-6.958, 8.208, 13.567], [2.307, 8.192, 13.446], [-4.593, 4.577, 13.602], [-4.63, 9.225, 13.314], [4.633, 9.343, 13.52], [0.078, 4.748, 13.517], [-0.083, 9.374, 13.531], [-0.005, 11.636, 12.475], [-4.669, 6.91, 12.495], [-4.662, 11.65, 12.623], [0.01, 2.383, 12.59], [0.028, 7.036, 12.593], [-3.5, 4.659, 11.263], [-3.483, 9.327, 11.183], [-8.163, 4.653, 11.259], [1.188, 4.657, 11.26], [1.175, 9.332, 11.245], [-1.144, 4.671, 11.243], [-1.164, 9.332, 11.249], [-5.844, 4.648, 11.28], [-5.845, 9.32, 11.195], [3.508, 9.346, 11.263], [-2.322, 2.342, 11.231], [-2.318, 7.005, 11.21], [-2.341, 11.654, 11.272], [-7.008, 6.986, 11.274], [2.346, 6.994, 11.22], [-4.677, 2.332, 10.117], [-4.671, 7.003, 10.113], [-4.654, 11.67, 10.119], [0.007, 2.325, 10.133], [0.01, 6.995, 10.112], [-2.334, 1.167, 8.934], [-2.334, 5.836, 8.934], [-2.334, 10.504, 8.934], [-7.003, 5.836, 8.934], [2.334, 5.836, 8.934], [-2.334, 3.501, 8.934], [-2.334, 8.17, 8.934], [-7.003, 3.501, 8.934], [-7.003, 8.17, 8.934], [2.334, 8.17, 8.934], [-4.668, 4.668, 8.934], [-4.668, 9.337, 8.934], [0.0, 0.0, 8.934], [0.0, 4.668, 8.934], [0.0, 9.337, 8.934], [-0.0, 11.671, 7.685], [-4.668, 7.002, 7.685], [-4.668, 11.671, 7.685], [-0.0, 2.334, 7.685], [-0.0, 7.002, 7.685], [-3.548, 4.669, 6.643], [-3.548, 9.337, 6.643], [-8.217, 4.669, 6.643], [1.12, 4.669, 6.643], [1.12, 9.337, 6.643], [-1.12, 4.668, 6.643], [-1.12, 9.336, 6.643], [-5.788, 4.668, 6.643], [-5.788, 9.336, 6.643], [3.548, 9.336, 6.643], [-2.334, 2.334, 6.595], [-2.334, 7.002, 6.595], [-2.334, 11.671, 6.595], [-7.002, 7.002, 6.595], [2.334, 7.002, 6.595], [0.0, 11.671, 5.5], [-4.668, 7.002, 5.5], [-4.668, 11.671, 5.5], [0.0, 2.334, 5.5], [0.0, 7.002, 5.5], [-7.629, 10.213, 15.909], [-8.398, 12.993, 15.72], [-11.206, 13.747, 15.899], [-14.005, 14.287, 15.752], [-6.55, 15.1, 15.932], [-9.395, 16.037, 15.283], [-12.103, 16.398, 15.99], [-5.541, 12.341, 15.576], [-4.76, 17.244, 15.566], [-7.577, 18.054, 15.924], [-10.453, 18.684, 15.947], [-3.726, 14.646, 15.864], [-5.702, 20.09, 15.647], [-8.65, 20.818, 15.318], [-11.272, 21.442, 16.04], [-5.843, 10.752, 18.037], [-6.79, 13.452, 18.059], [-9.545, 14.277, 17.985], [-12.456, 14.791, 18.176], [-4.942, 15.797, 18.079], [-7.795, 16.349, 18.077], [-10.458, 16.936, 18.073], [-13.383, 17.645, 18.066], [-3.158, 17.942, 18.103], [-5.825, 18.543, 18.04], [-8.717, 19.287, 18.038], [-11.528, 19.748, 18.22], [-8.787, 11.47, 18.049], [-11.515, 11.928, 18.012], [-9.527, 21.988, 18.037], [-7.535, 10.191, 20.462], [-8.468, 12.992, 20.462], [-11.27, 13.615, 20.462], [-14.071, 14.237, 20.462], [-6.601, 15.171, 20.462], [-9.402, 15.793, 20.462], [-12.203, 16.416, 20.462], [-5.667, 12.37, 20.462], [-4.734, 17.349, 20.462], [-7.535, 17.972, 20.462], [-10.336, 18.594, 20.462], [-3.8, 14.548, 20.462], [-5.667, 20.15, 20.462], [-8.468, 20.773, 20.462], [-11.27, 21.395, 20.462], [-5.979, 10.71, 22.776], [-6.912, 13.511, 22.776], [-9.713, 14.133, 22.776], [-12.514, 14.756, 22.776], [-5.045, 15.69, 22.776], [-7.846, 16.312, 22.776], [-10.647, 16.934, 22.776], [-13.448, 17.557, 22.776], [-3.178, 17.868, 22.776], [-5.979, 18.49, 22.776], [-8.78, 19.113, 22.776], [-11.581, 19.735, 22.776], [-8.78, 11.332, 22.776], [-11.581, 11.955, 22.776], [-9.713, 21.914, 22.776]]}, "run_times": ["search of a film's placings with PET-MAD (140 atoms): 75 s on 16 vCPUs (AMD EPYC).", "r²SCAN+rVV10 relaxation of a slab, 5 runs (60 to 140 atoms): 79 to 748 s each on 16 vCPUs (AMD EPYC, Intel Xeon)."]}